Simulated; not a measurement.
{"formula": "TiFeNi6", "space_group": "P4/mmm", "property": "Bader charges", "method": {"name": "r²SCAN, with Bader's analysis of the density", "program": "our DFT code", "known_error": "In our tests on over 100 crystals, our DFT code's and VASP's mean charges of an element differed by 0.01 e in the median, and by about 0.3 e at most, in perchlorates, where our DFT code's match a calculation with all the electrons."}, "notes": ["A Bader charge is not an oxidation state: in a salt it's usually smaller, and in an alloy it also counts how the atoms share the space.", "Our own script averages the atoms' charges, and gives any maximum of the density on a bond between two like atoms of a non-metal or metalloid to those atoms.", "Electrons between the atoms, as in an electride, count as an atom's unless the density has a maximum there.", "The remaining notes are on the crystal's structure and ground state.", "r²SCAN puts the magnetic metals Cr, Fe and Co too low in energy beside many of their compounds, so one that has been made can seem unstable, most of all where that element is among its competing phases.", "r²SCAN can give a metal moments that are too large, or that the real one lacks, and can choose the wrong order."], "structure": {"cell": {"a": 5.018, "c": 3.536}, "sites": [["Ti", "1a", 0, 0, 0], ["Fe", "1c", 0.5, 0.5, 0], ["Ni", "2f", 0, 0.5, 0], ["Ni", "4k", 0.2528, 0.2528, 0.5]], "relaxed_in": "r²SCAN", "starting_structure": "a calculated one from the Alexandria database"}, "values": {"mean_charges_e": {"Ti": 1.45, "Fe": 0.57, "Ni": -0.34}, "mean_basin_volumes_Å3": {"Ti": 8.8, "Fe": 10.1, "Ni": 11.7}}, "ground_state": {"method": "r²SCAN", "program": "our DFT code", "energy_above_hull_meV_per_atom": 36, "magnetic_order": "ferromagnetic"}, "run_times": {"this_property": ["Our DFT code, r²SCAN single point with Bader charges (8 atoms, 980 k-points, spin-polarised): 82 s on 4 vCPUs (AMD EPYC)."]}}